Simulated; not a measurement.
{"formula": "CoNiPd6", "space_group": "P4/mmm", "property": "electric field gradients and quadrupole couplings", "method": {"name": "r²SCAN", "program": "our DFT code", "known_error": "These runs use our DFT code's usual PAW data, as the ground state did."}, "notes": ["The gradients are for atoms at rest. Vzz is the tensor's principal value of largest size. A coupling is the size of eQVzz/h, for the isotope's tabulated quadrupole moment Q (Stone, IAEA, INDC(NDS)-0833, 2021). A site's number counts its element's sites in the structure's order.", "The gradients are those of the magnetic state, whose order, uneven filling of the orbitals or slight distortion can give a site a gradient or an asymmetry that the structure's symmetry forbids. Where it makes a site's atoms differ, the largest is given. An NQR line leaves out the hyperfine field of that order, which would split it.", "The remaining notes are on the crystal's structure and ground state.", "r²SCAN puts the magnetic metals Cr, Fe and Co too low in energy beside many of their compounds, so one that has been made can seem unstable, most of all where that element is among its competing phases.", "r²SCAN can give a metal moments that are too large, or that the real one lacks, and can choose the wrong order."], "caution": "Some of these results are doubtful; see the notes after them.", "values": {"sites": {"Co": {"Vzz_1e21_V_per_m2": -1.29, "asymmetry": 0.0, "Vzz_axis": "along c", "isotope": "59Co", "quadrupole_coupling_size_MHz": 13.1, "highest_NQR_line_MHz": 2.8}, "Ni": {"Vzz_1e21_V_per_m2": 2.64, "asymmetry": 0.0, "isotope": "61Ni", "quadrupole_coupling_size_MHz": 10.3, "highest_NQR_line_MHz": 5.17}, "Pd1": {"Vzz_1e21_V_per_m2": -1.73, "asymmetry": 0.0, "isotope": "105Pd", "quadrupole_coupling_size_MHz": 27.5, "highest_NQR_line_MHz": 8.26}, "Pd2": {"Vzz_1e21_V_per_m2": -0.64, "asymmetry": 0.0, "isotope": "105Pd", "quadrupole_coupling_size_MHz": 10.2, "highest_NQR_line_MHz": 3.05}, "Pd3": {"Vzz_1e21_V_per_m2": -1.2, "asymmetry": 0.15, "isotope": "105Pd", "quadrupole_coupling_size_MHz": 19.2, "highest_NQR_line_MHz": 5.73}}}, "structure": {"cell": {"a": 3.838, "c": 7.674}, "sites": [["Co", "1a", 0, 0, 0], ["Ni", "1b", 0, 0, 0.5], ["Pd", "1c", 0.5, 0.5, 0], ["Pd", "1d", 0.5, 0.5, 0.5], ["Pd", "4i", 0, 0.5, 0.2508]], "relaxed_in": "r²SCAN", "starting_structure": "a calculated one from the Alexandria database"}, "ground_state": {"method": "r²SCAN", "program": "our DFT code", "energy_above_hull_meV_per_atom": 41, "magnetic_order": "ferromagnetic"}, "notes_on_the_results": {"notes": ["The gradient at Pd1, Pd2 and Pd3 is what is left of large parts that cancel. In our repeats of gradients over 0.3 × 10²¹ V/m² that passed our other checks, our DFT code's and VASP's sizes differed by over a quarter at 3 of 36 sites of Pd.", "The gradient at Ni is less sure than the known error says. In our repeats of gradients over 0.3 × 10²¹ V/m² that passed our other checks, our DFT code's and VASP's sizes differed by over a quarter at 17 of 48 sites of Ni, against 4% of the sites of most other elements.", "At Ni, Pd1, Pd2 and Pd3, a coarser mesh of k-points may change the gradient by up to a quarter, or by 0.04 × 10²¹ V/m² where it is small."]}, "run_times": {"this_property": ["Our DFT code, r²SCAN single point with electric field gradients, 3 runs (8 atoms, 3,388 k-points, spin-polarised): 53 s to 2.4 min each on 16 vCPUs (Intel Xeon), summing to 5.2 min.", "Our DFT code, r²SCAN search for the lowest filling of the orbitals with electric field gradients (8 atoms, 3,388 k-points, spin-polarised): 6.2 min on 16 vCPUs (Intel Xeon).", "Our DFT code, r²SCAN single point with electric field gradients on a coarser k-mesh as a check, 3 runs (8 atoms, 1,620 k-points, spin-polarised): 1.8 to 2.4 min each on 4 vCPUs (Intel Xeon), summing to 6.2 min.", "Our DFT code, r²SCAN search for the lowest filling of the orbitals with electric field gradients on a coarser k-mesh as a check (8 atoms, 1,620 k-points, spin-polarised): 5.8 min on 4 vCPUs (Intel Xeon).", "Together these used 3.8 vCPU-hours."]}}